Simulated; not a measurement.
{"formula": "Zr2Ni3Ge", "space_group": "P6_3/mmc", "property": "optical response and colour of a metal", "method": {"name": "r²SCAN", "program": "dft", "known_error": "In our tests on 21 metals, its reflectance near 633 nm missed the measured one by 4 percentage points in the median, but by 19 to 28 in copper, TiN and AuAl₂, and in an earlier test by 38 in VN."}, "notes": ["The spectrum is that of independent particles, without local fields or spin–orbit coupling. The free electrons' damping isn't calculated, but taken as 0.1 eV. The transitions between bands are smeared by 0.1 eV, and their lifetimes, which would smooth peaks and dips, are left out.", "A reflectance is a flat surface's at normal incidence, and the colour is that of its mirror reflection in daylight. They and ε are means over polarisations. The film is free-standing and has that mean ε, and the sunlight is AM1.5G. The sphere is far smaller than the wavelength, and a value for a range is a mean over photon energy.", "The lowest plasmon is taken as the first energy at which ε₁ rises through zero with an ε₂ under 2, or under 5 if that zero is sharp. The strongest peak of energy loss can lie far higher. Over 8 eV ε₁ often grazes zero, so the plasmon can be many eV wide, and another zero could have counted. Its energy hasn't been tested against measurement."], "structure": {"cell": {"a": 5.036, "c": 7.85}, "sites": [["Zr", "4f", "1/3", "2/3", 0.0544], ["Ni", "6h", 0.83, 0.66, 0.25], ["Ge", "2a", 0, 0, 0]], "relaxed_in": "r²SCAN", "starting_structure": "a calculated one from the Alexandria database"}, "values": {"unscreened_plasma_energy_of_free_electrons_eV": 2.64, "least_unscreened_plasma_energy_over_polarisations_eV": 2.41, "polarisation_of_plasmon_and_onset": "across c", "lowest_plasmon_eV": 17.36, "interband_onset_eV": null, "reflectance_percent": {"450 nm": 54, "550 nm": 58, "633 nm": 59, "650 nm": 59}, "permittivity_at_633_nm": {"ε1": -1.7, "ε2": 26}, "interband_ε2": {"0.5 eV": 82, "0.75 eV": 56, "1 eV": 50, "1.25 eV": 29, "1.5 eV": 31, "2 eV": 25, "3 eV": 16, "5 eV": 9.1}, "plasmonic_quality_−ε1/ε2_at_633_nm": 0.07, "colour_CIELAB": {"L*": 80, "a*": 0, "b*": 3, "C*": 3}, "sunlight_absorbed_by_an_opaque_piece_percent": 40, "daylight_through_a_10_nm_film_percent": 20, "width_of_hyperbolic_range_eV": 0.0, "absorption_of_a_small_sphere_in_water_um2_per_um3": {"400 to 700 nm": 13, "700 to 1350 nm": 4.3}, "mean_interband_ε2_from_800_to_2500_nm": 47}, "ground_state": {"method": "r²SCAN", "program": "dft", "energy_above_hull_meV_per_atom": 100, "magnetic_order": "none"}, "notes_on_the_results": {"notes": ["The free electrons' plasma energy is 2.64 eV (2.7 across c and 2.4 along c). The plasmon is given for light polarised across c, where the crystal conducts best. That polarisation's ε₁ first rises through zero at 0.49 eV, but with an ε₂ of 72 that is too damped to count as a plasmon. The lowest zero that is sharp, or has little loss, is the plasmon at 17.36 eV. By axis, the lowest plasmons are: none under 8 eV (a zero at 0.49 eV is too damped) across c and 7.76 eV (a zero at 0.16 eV is too damped) along c.", "For light polarised across c, the ε₂ of the transitions between bands is already over 1 at 0.3 eV, the lowest energy that is looked at, so no onset is given. A clear window, in which it stays under 1 just above the plasmon, is looked for only where the plasmon lies under 5 eV.", "At 633 nm, by axis, ε is −4.0 + 28i across c and 2.9 + 22i along c. Depending on the polarisation, it reflects 62% across c and 53% along c, a contrast of 8 points by the unrounded values.", "The absorption of a small sphere of it in water has no strong, clear peak between 0.5 and 5 eV, but rises to 57 μm² per μm³ by 5 eV. The sphere's plasmon needs ε₁ near −3.5 and a small ε₂.", "From 1.76 eV to 2.84 eV, ε₁ is negative for one polarisation and positive for another, and that is the widest of several such stretches. But to count as hyperbolic it has to be larger in size than ε₂ in both, and no such range is 0.05 eV wide. Within that stretch it comes nearest at 2.28 eV, where ε is −6.9 + 21i across c and 6.8 + 20i along c."]}, "run_times": {"this_property": ["r²SCAN single point with independent-particle optics (12 atoms, 486 k-points, 198 bands, k·p interpolation between the k-points): 2.7 min on 4 vCPUs (Intel Xeon)."]}}